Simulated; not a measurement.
{"material": "amorphous SiO₂/largely crystalline HfO₂ with an oxide layer of 50% Nb and 50% Ta", "family": "dipole layers between amorphous silica and largely crystalline hafnia", "design": {"dopant": "Nb", "codopant": "Ta", "share": 50}, "added_cations_1e14_per_cm2": {"Nb": 3.63, "Ta": 3.63}, "method": "Learned potentials made this structure. NEP89 quenched the two films, and PET-MAD relaxed them, and then, with every mass set to 25 u, melted the middle of the stack at 5000 K, held it at 3200 K for 4.5 ps, cooled it to 1400 K in 9 ps and then to 100 K, and relaxed it. r²SCAN at 500 eV (PAW, Γ point, dipole correction) then relaxed it for up to 12 steps, towards 0.12 eV/Å. Atoms tagged 0 stayed where the potentials put them, and those tagged 2 moved as one body. The undoped stacks' and crystalline oxides' values were calculated beforehand in the DFT code, with the same PAW files. A threshold shift is the vacuum step of a blank, which is the same stack with a layer of HfO₂, less this stack's.", "check_against_measurements": "This method missed its check: for six elements, differences between mean shifts were 0.32 V off, where 0.25 was allowed and predicting no change gives 0.44. That supports a large change's direction, and not its size. The other quantities are unchecked. No measured shift was compared for Nb.", "limits": "There is no silicon channel, gate metal or fixed charge, and the layer was put at the interface by hand. The potentials have no explicit long-range electrostatics. PET-MAD's energies favour large dipoles more than r²SCAN's do, so it probably exaggerates differences between layers. The slab's free faces can set its gap. The melt's height is fixed by an assumed volume for each oxide, which the added thickness mostly repeats.", "note": "This is one small glass. Its step scatters from glass to glass by 0.6 to 1.2 V, depending on the layer, so only the mean of many is a prediction. A state's shares are as the DFT code divides it among the atoms, and another division would give other shares.", "zero_of_the_shifts": "The blank only adds HfO₂ to HfO₂, which should shift nothing, yet its vacuum step lies 0.26 ± 0.05 V from that of the stack with no layer, for an unknown cause. So the zero of these shifts is unsure by about that much, and those from the blank were mostly more negative than the measured ones. This layer's mean shift is negative from the blank and positive from the stack with no layer, so the calculation doesn't show which way it moves a threshold.", "threshold_shift_of_all_cells_V": {"mean": -0.201, "standard_error": 0.067, "cells": 128, "mean_from_the_stack_with_no_layer": 0.063}, "r2SCAN": {"vacuum_step_hafnia_less_silica_eV": -0.346, "slab_gap_eV": 2.866, "highest_filled_state_shares": {"O": 0.95, "Si": 0.0, "Hf": 0.04, "Ta": 0.0, "Nb": 0.0}, "lowest_empty_state_shares": {"O": 0.3, "Si": 0.01, "Hf": 0.01, "Ta": 0.05, "Nb": 0.64}, "threshold_shift_V": -1.344, "largest_force_left_eV_per_angstrom": 0.108, "dopants": {"Nb": {"effective_coordination_number": 4.27, "oxygen_bond_angstrom": 1.887, "share_of_its_oxygens_on_Si": 0.2, "share_of_its_oxygens_on_Hf": 0.4}, "Ta": {"effective_coordination_number": 4.88, "oxygen_bond_angstrom": 1.922, "share_of_its_oxygens_on_Si": 0.25, "share_of_its_oxygens_on_Hf": 0.6}}, "Si_O_Si_bridges": 43, "oxygens_on_one_Si": 10, "O_O_bonds": 0}, "structure_from_the_learned_potentials": {"cell_angstrom": [10.5, 10.5, 30.0], "elements": "O O O O O O O O O Si O O Si Si O Si Si Si O O O O O O O Si O O O O O Si O O O O O O O O O O Si Si Si O Si O O O Si O O O Si Si O O Si Si Si O Si O Si Si O O Si O Si Si O Hf O O O O O O O Hf Hf O O O Hf Hf O Hf O O O Hf Hf O Hf O O O Hf O O O O O O Hf O O O O Hf O O Hf O Hf Hf O O O O Hf O Hf O O O O O Hf O Hf Hf O Hf Hf O Hf O Hf O O O O Ta O O O Ta Nb O O O O O O O O O O Nb Nb O O O Ta Ta O O Nb", "tags": "1001000100101011101011011101100011011110001100100000001011101111101100002221211212211121211222111111121212112122211111221221121112222212212221221111111111111111111111111111", "positions_angstrom": [[4.402, 2.903, 9.058], [7.977, 2.748, 7.041], [0.426, 9.484, 7.624], [5.702, 10.017, 13.244], [2.584, 2.646, 5.914], [4.185, 0.449, 6.375], [9.515, 9.741, 5.437], [1.88, 6.102, 10.103], [2.039, 4.202, 7.94], [7.746, 1.691, 8.237], [10.342, 10.048, 12.381], [6.371, 1.012, 7.78], [3.224, 1.736, 9.302], [0.568, 9.525, 5.997], [5.374, 4.583, 13.723], [5.08, 4.398, 9.456], [2.435, 7.41, 10.946], [9.56, 9.828, 8.411], [7.788, 0.567, 11.913], [1.297, 8.131, 5.5], [8.26, 6.199, 10.394], [3.804, 0.345, 9.866], [8.597, 4.931, 5.8], [9.841, 7.478, 11.998], [7.651, 2.196, 9.81], [2.502, 2.082, 12.119], [0.085, 3.268, 6.412], [7.535, 8.427, 11.99], [5.016, 4.576, 11.071], [8.351, 9.051, 7.656], [9.152, 0.88, 8.241], [5.559, 10.349, 7.033], [3.753, 0.49, 15.527], [7.554, 6.127, 13.035], [2.138, 6.81, 7.676], [2.3, 2.274, 10.526], [9.534, 9.343, 9.953], [6.476, 2.75, 12.155], [3.825, 2.823, 12.634], [9.245, 4.48, 8.384], [2.243, 1.184, 8.066], [7.773, 6.522, 7.751], [8.24, 6.979, 11.843], [6.729, 9.83, 11.996], [9.147, 3.828, 6.875], [1.614, 5.299, 5.617], [10.097, 2.02, 15.735], [8.038, 7.598, 5.414], [1.598, 0.23, 5.664], [6.657, 4.666, 9.011], [1.607, 3.85, 6.422], [4.051, 5.562, 8.934], [10.165, 6.702, 6.78], [6.602, 9.758, 5.893], [7.79, 2.125, 11.445], [1.216, 6.734, 6.34], [1.098, 2.52, 12.784], [4.808, 3.974, 18.866], [4.609, 9.447, 9.772], [2.69, 1.112, 6.497], [5.185, 3.679, 12.399], [3.792, 8.143, 10.346], [10.356, 8.862, 11.243], [5.918, 9.744, 10.632], [10.276, 3.441, 13.056], [8.066, 5.465, 8.931], [2.612, 0.522, 12.663], [9.102, 2.94, 12.02], [8.619, 6.443, 6.378], [5.19, 9.317, 8.265], [2.451, 5.576, 8.688], [8.099, 9.102, 6.044], [5.688, 3.911, 22.768], [4.219, 7.411, 24.156], [2.923, 2.164, 24.531], [4.374, 5.545, 20.744], [5.365, 9.161, 24.581], [4.774, 7.182, 18.908], [9.871, 7.534, 18.861], [8.218, 3.912, 22.578], [9.169, 8.797, 16.576], [6.805, 5.661, 23.059], [1.554, 2.164, 23.056], [1.841, 2.15, 20.86], [7.051, 5.823, 20.976], [9.618, 5.77, 20.571], [1.556, 9.163, 23.054], [9.002, 6.885, 16.912], [0.116, 2.161, 24.582], [3.196, 0.497, 20.418], [6.568, 10.241, 15.843], [2.924, 9.166, 24.528], [2.922, 5.667, 24.53], [4.218, 0.411, 24.158], [8.803, 3.819, 20.545], [2.718, 2.437, 18.5], [3.208, 3.866, 20.259], [4.428, 2.165, 20.648], [6.874, 9.017, 18.147], [7.128, 2.101, 20.995], [5.999, 5.549, 19.306], [2.968, 7.413, 22.571], [1.837, 9.204, 21.01], [5.363, 5.66, 24.581], [8.681, 1.362, 16.018], [8.173, 5.664, 24.535], [9.607, 9.155, 20.792], [8.211, 10.373, 17.201], [0.438, 3.914, 22.769], [7.098, 9.128, 20.897], [0.439, 7.413, 22.768], [0.117, 9.163, 24.581], [9.469, 7.412, 24.161], [4.228, 9.157, 20.288], [4.532, 0.482, 18.608], [5.979, 2.292, 19.276], [0.331, 2.436, 17.085], [0.581, 9.128, 19.442], [4.217, 3.91, 24.159], [8.219, 0.413, 22.577], [10.487, 5.621, 17.393], [8.175, 2.164, 24.536], [8.22, 7.412, 22.577], [0.637, 1.929, 18.99], [1.838, 5.602, 20.854], [6.806, 2.163, 23.061], [7.595, 6.604, 18.57], [9.641, 1.962, 20.491], [5.495, 2.267, 17.093], [2.968, 0.413, 22.572], [5.69, 0.413, 22.769], [9.471, 0.411, 24.16], [0.44, 0.413, 22.765], [1.554, 5.664, 23.055], [3.298, 7.264, 20.502], [5.365, 2.162, 24.586], [6.806, 9.162, 23.058], [8.362, 0.328, 20.482], [5.692, 7.412, 22.768], [9.468, 3.912, 24.163], [8.174, 9.165, 24.534], [8.331, 7.47, 20.401], [2.966, 3.913, 22.575], [0.116, 5.663, 24.584], [7.501, 5.956, 15.849], [1.828, 7.475, 19.078], [0.572, 5.834, 19.169], [4.392, 8.796, 16.741], [2.461, 5.084, 18.379], [5.465, 7.722, 14.51], [5.1, 9.036, 18.449], [6.258, 6.068, 14.547], [9.767, 0.147, 18.671], [2.362, 6.91, 12.468], [1.45, 8.598, 14.209], [9.896, 3.164, 14.603], [4.803, 5.632, 16.26], [10.014, 6.803, 14.976], [7.34, 0.89, 18.795], [0.163, 3.915, 19.429], [1.37, 8.641, 10.794], [3.136, 3.305, 15.977], [3.801, 1.785, 16.992], [5.124, 9.646, 15.065], [0.249, 4.99, 12.97], [7.37, 3.869, 19.145], [2.112, 5.89, 15.209], [1.176, 10.298, 13.663], [0.946, 6.556, 13.889], [1.804, 0.167, 18.926], [0.57, 0.835, 15.062], [3.125, 5.061, 16.576]]}, "structure_after_r2SCAN": {"cell_angstrom": [10.5, 10.5, 30.0], "elements": "O O O O O O O O O Si O O Si Si O Si Si Si O O O O O O O Si O O O O O Si O O O O O O O O O O Si Si Si O Si O O O Si O O O Si Si O O Si Si Si O Si O Si Si O O Si O Si Si O Hf O O O O O O O Hf Hf O O O Hf Hf O Hf O O O Hf Hf O Hf O O O Hf O O O O O O Hf O O O O Hf O O Hf O Hf Hf O O O O Hf O Hf O O O O O Hf O Hf Hf O Hf Hf O Hf O Hf O O O O Ta O O O Ta Nb O O O O O O O O O O Nb Nb O O O Ta Ta O O Nb", "tags": "1001000100101011101011011101100011011110001100100000001011101111101100002221211212211121211222111111121212112122211111221221121112222212212221221111111111111111111111111111", "positions_angstrom": [[4.414, 2.904, 8.961], [7.977, 2.748, 7.041], [0.426, 9.484, 7.624], [5.809, 9.975, 13.123], [2.584, 2.646, 5.914], [4.185, 0.449, 6.375], [9.515, 9.741, 5.437], [1.874, 6.113, 10.083], [2.039, 4.202, 7.94], [7.746, 1.691, 8.237], [10.403, 9.979, 12.366], [6.371, 1.012, 7.78], [3.268, 1.734, 9.269], [0.568, 9.525, 5.997], [5.47, 4.498, 13.658], [5.081, 4.381, 9.427], [2.497, 7.42, 10.883], [9.56, 9.828, 8.411], [7.908, 0.507, 11.814], [1.297, 8.131, 5.5], [8.321, 6.188, 10.362], [3.907, 0.376, 9.855], [8.597, 4.931, 5.8], [9.955, 7.406, 11.94], [7.667, 2.213, 9.788], [2.619, 1.953, 12.079], [0.085, 3.268, 6.412], [7.663, 8.377, 11.973], [5.022, 4.464, 11.04], [8.351, 9.051, 7.656], [9.152, 0.88, 8.241], [5.559, 10.349, 7.033], [3.946, 0.321, 15.385], [7.705, 6.014, 12.979], [2.138, 6.81, 7.676], [2.371, 2.26, 10.507], [9.565, 9.31, 9.938], [6.591, 2.689, 12.137], [3.953, 2.662, 12.605], [9.245, 4.48, 8.384], [2.243, 1.184, 8.066], [7.773, 6.522, 7.751], [8.348, 6.921, 11.826], [6.857, 9.773, 11.914], [9.147, 3.828, 6.875], [1.614, 5.299, 5.617], [10.267, 1.942, 15.63], [8.038, 7.598, 5.414], [1.598, 0.23, 5.664], [6.657, 4.666, 9.011], [1.607, 3.85, 6.422], [4.051, 5.562, 8.934], [10.165, 6.702, 6.78], [6.602, 9.758, 5.893], [7.889, 2.078, 11.406], [1.216, 6.734, 6.34], [1.223, 2.376, 12.763], [5.181, 3.761, 18.706], [4.669, 9.454, 9.773], [2.69, 1.112, 6.497], [5.271, 3.575, 12.364], [3.846, 8.15, 10.3], [10.411, 8.822, 11.212], [6.035, 9.669, 10.558], [10.419, 3.34, 12.962], [8.066, 5.465, 8.931], [2.714, 0.373, 12.543], [9.235, 2.848, 11.937], [8.619, 6.443, 6.378], [5.19, 9.317, 8.265], [2.451, 5.576, 8.688], [8.099, 9.102, 6.044], [6.126, 3.68, 22.563], [4.656, 7.18, 23.95], [3.36, 1.933, 24.325], [4.772, 5.344, 20.562], [5.803, 8.93, 24.376], [5.136, 6.964, 18.708], [10.23, 7.346, 18.648], [8.656, 3.681, 22.373], [9.46, 8.606, 16.354], [7.242, 5.43, 22.854], [1.992, 1.933, 22.85], [2.234, 1.929, 20.662], [7.479, 5.562, 20.777], [10.024, 5.581, 20.376], [1.993, 8.932, 22.848], [9.286, 6.7, 16.752], [0.554, 1.93, 24.377], [3.572, 0.277, 20.22], [6.81, 10.078, 15.666], [3.361, 8.935, 24.323], [3.36, 5.436, 24.324], [4.656, 0.18, 23.953], [9.182, 3.632, 20.341], [3.046, 2.288, 18.319], [3.597, 3.648, 20.087], [4.819, 1.928, 20.444], [7.206, 8.771, 17.903], [7.532, 1.9, 20.783], [6.367, 5.333, 19.133], [3.406, 7.182, 22.366], [2.237, 8.978, 20.786], [5.801, 5.429, 24.376], [8.858, 1.281, 15.933], [8.61, 5.433, 24.33], [10.014, 8.952, 20.595], [8.501, 10.169, 17.001], [0.876, 3.682, 22.564], [7.502, 8.903, 20.678], [0.877, 7.182, 22.563], [0.554, 8.932, 24.376], [9.907, 7.181, 23.956], [4.619, 8.947, 20.092], [4.84, 0.27, 18.388], [6.365, 2.092, 19.086], [0.576, 2.336, 16.941], [0.956, 8.927, 19.231], [4.655, 3.679, 23.954], [8.656, 0.182, 22.371], [10.803, 5.414, 17.197], [8.612, 1.934, 24.331], [8.658, 7.18, 22.372], [0.976, 1.737, 18.802], [2.245, 5.386, 20.64], [7.243, 1.932, 22.856], [7.949, 6.41, 18.414], [10.018, 1.758, 20.286], [5.801, 2.086, 16.892], [3.406, 0.182, 22.367], [6.128, 0.182, 22.564], [9.909, 0.18, 23.954], [0.877, 0.182, 22.56], [1.991, 5.433, 22.85], [3.675, 7.047, 20.294], [5.803, 1.931, 24.38], [7.244, 8.931, 22.853], [8.75, 0.115, 20.279], [6.13, 7.181, 22.562], [9.906, 3.681, 23.957], [8.612, 8.934, 24.328], [8.727, 7.26, 20.214], [3.403, 3.682, 22.369], [0.553, 5.432, 24.378], [7.689, 5.82, 15.768], [2.195, 7.267, 18.863], [0.934, 5.637, 18.956], [4.642, 8.604, 16.583], [2.797, 4.879, 18.169], [5.684, 7.612, 14.345], [5.437, 8.82, 18.253], [6.413, 5.941, 14.501], [10.097, -0.071, 18.454], [2.522, 6.895, 12.386], [1.524, 8.459, 14.138], [10.046, 3.104, 14.516], [4.992, 5.526, 16.086], [10.152, 6.582, 14.811], [7.644, 0.622, 18.62], [0.542, 3.719, 19.259], [1.426, 8.641, 10.739], [3.425, 3.134, 15.802], [4.109, 1.601, 16.846], [5.327, 9.503, 14.932], [0.414, 4.867, 12.769], [7.758, 3.657, 18.922], [2.275, 5.698, 14.987], [1.297, 10.168, 13.595], [1.091, 6.416, 13.735], [2.155, -0.012, 18.727], [0.701, 0.718, 14.973], [3.326, 4.883, 16.352]]}, "run_times": ["melt and quench of 2 cells with the learned potential PET-MAD, 64 runs (172 atoms): 2,566 to 5,999 s each on 4 vCPUs (AMD EPYC, Intel Xeon).", "r²SCAN relaxation, 128 runs (172 atoms): 135 to 1,030 s each on 16 vCPUs (AMD EPYC, Intel Xeon).", "HSE06 single point, 4 runs (172 atoms): 442 to 1,088 s each on 16 vCPUs (AMD EPYC, Intel Xeon)."]}